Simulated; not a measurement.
{"formula": "RbOH", "space_group": "Cmc2_1", "property": "surface energy and band edges", "of": {"face": "(1 3 0)", "termination": "RbH, with O at 0.56 Å beneath it as cut"}, "method": {"name": "r²SCAN on a slab, with HSE06 for the band edges that are marked so", "program": "dft", "known_error": "In our tests on ten faces, ionisation energies were on average 0.4 eV off in HSE06 and 0.8 in r²SCAN, and up to 1.1 and 1.7 too low (MgO), and seven faces' affinities 0.3 and 0.4 eV off on average, and up to 0.9 and 1.2; the surface energy is untested."}, "notes": ["The slab is bare and stoichiometric. A learned potential (PET-OMat) chose its cut and starting positions, from which r²SCAN relaxed it, with its middle held. A reconstruction may have been missed.", "The remaining notes are on the crystal's structure and ground state.", "The gap in r²SCAN is typically 20 to 30% too narrow, by our tests."], "structure": {"cell": {"a": 4.121, "b": 10.845, "c": 4.217}, "sites": [["Rb", "4a", 0, 0.1381, 0], ["O", "4a", 0, 0.3995, 0.0232], ["H", "4a", 0, 0.4656, 0.8678]], "relaxed_in": "r²SCAN", "starting_structure": "a calculated one from the Materials Project", "slab": {"atoms": 42, "thickness_A": 19.0, "surface_cell": {"a": 4.22, "b": 8.22, "gamma": 90.0}}}, "values": {"surface_energy_J_per_m2": 0.32, "ionisation_energy_eV": 3.51, "electron_affinity_eV": -0.82, "ionisation_energy_hse06_eV": 4.31, "electron_affinity_hse06_eV": -1.01, "tensile_surface_stress_averaged_over_directions_N_per_m": 0.0, "outer_atoms_move_out_from_slab_middle_A": {"H": 0.13, "Rb": -0.21}}, "ground_state": {"method": "r²SCAN", "program": "dft", "energy_above_hull_meV_per_atom": 0, "magnetic_order": "none"}, "notes_on_the_results": {"notes": ["The slab's lowest empty level lies 1.2 eV below the crystal's conduction band. It isn't counted as a state of the face, since it is bound by under 0.7 eV, if at all, and so probably spreads into the vacuum.", "The cut breaks 17.3 Rb–O (2.84 to 3.05 Å) bonds per nm², besides 5.8 Rb–O (3.31 Å) contacts and 5.8 H···O (2.06 Å) hydrogen bonds, for the two new faces together."]}, "run_times": {"this_property": ["The learned potential PET-OMat, first guess at the structure, which DFT may not use (6 atoms): 7 s on 4 vCPUs (Intel Xeon).", "The learned potential PET-OMat, screening and relaxations of candidate slabs, 3 runs (at most 128 atoms): from 70 s (1 face) to 2.5 min (12 faces) on 16 vCPUs, summing to 5.2 min.", "r²SCAN relaxation in a fixed cell (18 atoms, 16 k-points, cell with vacuum, 4 steps): 15 s on 4 vCPUs (AMD EPYC).", "r²SCAN relaxation in a fixed cell, 5 runs (cell with vacuum): from 11 s (24 atoms, 16 k-points, 4 steps) to 18 s (42 atoms, 8 k-points, 5 steps) on 16 vCPUs (AMD EPYC), summing to 69 s.", "r²SCAN single point, 10 runs: from 5 s (6 atoms, 5×5×5 k-mesh) to 32 s (24 atoms, 25 k-points, cell with vacuum) on 4 vCPUs (AMD EPYC), summing to 2.5 min.", "r²SCAN single point, 2 runs (cell with vacuum): 14 s (36 atoms, 20 k-points) and 17 s (42 atoms, 15 k-points) on 16 vCPUs (AMD EPYC).", "r²SCAN single point with band energies, 3 runs (cell with vacuum): from 16 s (24 atoms, 25 k-points, bands at 39 k-points) to 39 s (42 atoms, 15 k-points, bands at 26 k-points) on 16 vCPUs (AMD EPYC), summing to 74 s.", "r²SCAN single point with band energies, 2 runs (6 atoms, bands at 1 k-point): 4 s (75 k-points) and 5 s (72 k-points) on 4 vCPUs (AMD EPYC).", "HSE06 single point with band energies (6 atoms, 75 k-points, bands at 3 k-points): 6 s on 16 vCPUs (AMD EPYC).", "HSE06 single point, 3 runs (cell with vacuum): from 10 s (18 atoms, 9 k-points) to 24 s (30 atoms, 6 k-points) on 16 vCPUs (AMD EPYC), summing to 54 s.", "Together these used 2.6 vCPU-hours.", "These runs were for 3 cuts of its faces together."]}}